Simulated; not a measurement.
{"formula": "Cs3V2Cl9", "space_group": "P6_3/mmc", "property": "orbital make-up of the electronic states", "method": {"name": "r²SCAN+U+rVV10 (U = 1 eV on V), with Löwdin's projections of the states", "program": "our DFT code", "known_error": "In our tests on eleven compounds of Cr to Ni, VASP's U, which acts on other orbitals than our DFT code's, gave the d states 1 to 9 points more of the valence edge, in one made the lowest empty state another band's, and moved the d states' centre up by up to 0.4 eV and the anion's p down by up to 0.6 in the five where those were compared, while another choice of orbitals often changes a share by 10 to 60% of itself."}, "notes": ["Our DFT code projects the states on free atoms' orbitals, made orthogonal by Löwdin's method, and our own script averages over energy, so counts and shares are approximate.", "A shell's centre is the mean energy of the middle 80% of its filled states, over all its element's atoms, and its marks are the means around their 10% and 90% points. Its count includes its share of the bonds, so a formally empty shell has one too.", "Energies are from the valence-band top, and states are counted down to −17 eV. A shell may have gaps between its marks, so its centre is a mean and needn't be a level. Weight in a distant band can pull a mark far out, and the centre too.", "The U lowers the filled states of the shell that it acts on and raises the empty ones, so these figures depend on its size.", "The shares of the highest filled and the lowest empty state are means over any states that are degenerate with them. Those within 0.3 eV can differ, since a flatter band nearby can outweigh that state.", "The rest of the states lies in shells that aren't named, such as most elements' outer s, or in no orbital, as between the atoms. Most metals' empty p shells aren't projected on, so their neighbours' counts and shares take in part of that weight.", "The empty d shell of Cs isn't projected on, so the other atoms' shares take in part of that weight.", "These states are calculated without spin–orbit coupling, which would split Cs 5p.", "The remaining notes are on the crystal's structure and ground state.", "In our tests on five chlorides and bromides, the gap in r²SCAN with a U was up to 1.5 eV too narrow.", "r²SCAN+U+rVV10 can choose the wrong magnetic order, or give one to a crystal that really has none."], "caution": "The crystal's structure or ground state is in some doubt; see the notes after the results.", "structure": {"cell": {"a": 7.19, "c": 17.747}, "sites": [["Cs", "2b", 0, 0, 0.25], ["Cs", "4f", "1/3", "2/3", 0.0799], ["V", "4f", "1/3", "2/3", 0.6569], ["Cl", "6h", 0.5152, 0.0304, 0.25], ["Cl", "12k", 0.1748, 0.3496, 0.5899]], "relaxed_in": "r²SCAN+U+rVV10 (U = 1 eV on V)", "starting_structure": "a calculated one from the Materials Project"}, "values": {"filled_shells": {"Cs 5p": {"electrons_per_atom": 6.0, "centre_eV": -6.77, "lower_mark_eV": -6.9, "upper_mark_eV": -6.3}, "V 3d": {"electrons_per_atom": 3.4, "centre_eV": -1.92, "lower_mark_eV": -5.0, "upper_mark_eV": -0.1}, "Cl 3p": {"electrons_per_atom": 5.5, "centre_eV": -2.41, "lower_mark_eV": -3.9, "upper_mark_eV": -1.3}}, "shares_within_0.3_eV_of_the_valence_band_top_percent": {"V 3d": 65, "Cl 3p": 33, "the rest": 2}, "shares_within_0.3_eV_of_the_conduction_band_bottom_percent": {"V 3d": 83, "Cl 3p": 15, "the rest": 2}, "shares_of_the_highest_filled_state_percent": {"V 3d": 62, "Cl 3p": 37, "the rest": 1}, "shares_of_the_lowest_empty_state_percent": {"V 3d": 84, "Cl 3p": 13, "the rest": 3}}, "ground_state": {"method": "r²SCAN+U+rVV10", "program": "our DFT code", "energy_above_hull_meV_per_atom": 0, "magnetic_order": "antiferromagnetic", "kind_of_order_is_decided_in_this_method": false}, "notes_on_the_results": {"notes": ["The highest energy at which Cs 5p holds most of the states is −6.62 eV, and the next band begins 1.80 eV above that.", "The remaining notes are on the crystal's structure and ground state.", "The magnetic order is undecided, since the lowest states are too close to rank with confidence.", "The gap depends on the order: in r²SCAN+U+rVV10 and on the same k-points, another state, with a net moment of 4.0 μB per formula unit, has a gap that is 0.28 eV narrower.", "The electrons with a U may settle in several states, and this is the lowest that a search found in this cell."]}, "run_times": {"this_property": ["Our DFT code, r²SCAN+U+rVV10 single point with density of states (28 atoms, 48 k-points, 324-point k-mesh for the density of states, spin-polarised): 1.8 min on 16 vCPUs (AMD EPYC)."]}}